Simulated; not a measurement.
{"subject": "Diffusion of Cu in place of Ru, with one Ru vacancy, along the coincidence interface of RuAl(110) with Ta-terminated WC-type TaN(0001)", "series": ["Vacancies, alone or with a guest, diffusing along the coincidence interface of RuAl(110) with Ta-terminated WC-type TaN(0001), in which the moving element changes", "Diffusion of Cu in place of Ru, with one Ru vacancy, along interfaces of RuAl (CsCl type), in which the liner or cap changes"], "method": "Plane-wave PAW r²SCAN, at a cutoff of 510 eV, with no spin–orbit coupling, zero-point energy, tunnelling or entropy. The periodic cell has 284 sites and one defect, 10.3 Å from its images. Its size is fixed, as are the atoms at its second interface, 13.0 Å away through the RuAl and 11.0 Å on the other side. The perfect crystal's cell has 128 sites, and meshes that are about as dense. The perfect crystal's lowest form was also relaxed in r²SCAN in a cell of 432 sites. That changes its lowest energy by -0.15 eV in r²SCAN, and the segregation energies count from there. PBEsol and RPBE take r²SCAN's change. The perfect crystal's barriers are still the smaller cell's. A learned potential proposed the defect's forms and the hops between them, some of several atoms at once, from 4.5 Å into the RuAl, where heights are negative, to 1.0 Å beyond the interface. The guest wasn't tried on the sites of the TaN or inside that, where it may lie lower. An optimiser of ours then relaxed on r²SCAN's forces the forms that might be lowest, and the forms and saddles of the lowest routes, aiming at 0.03 eV/Å, on 3 k-points and with a Gaussian smearing of 0.25 eV. Those runs had no spin. It passed by those of the host's hops that the potential, corrected by the case's DFT results, put about 0.3 eV or more under their route's top. Hops in which atoms pass from site to site in a ring round the cell, or that take an antisite about half its width from the rest of the defect, were left out. Each relaxed hop was traced from end to end, in steps that move no atom by more than about 1 Å, so a short one may have no points but its ends and its top. No frequencies were calculated. Each energy is a single point on 18 k-points, with a search for lower electronic states, extrapolated from a smearing of 0.15 eV. There the program solves a few k-points and interpolates to the rest, and the search's trials take a coarser mesh. The other methods are such single points on r²SCAN's deciding structures, on 18 k-points, scaled to their own volume of RuAl: PBEsol (480 eV, lengths × 0.9975) and RPBE (480 eV, lengths × 1.0131). Lengths, charges and moments are r²SCAN's. A route is a chain of hops that carries Cu on without end, at least partly along the named direction, and its migration barrier is its highest point over that defect's lowest form. A guest and its vacancy or extra atom travel together, within about half the cell's width, so routes on which they part are left out. Of the host's atoms only Ru was sent from site to site, so forms and routes with antisites weren't sought, though any that turned up count. They could raise or lower the barrier. Each migration barrier counts from the lowest state in its own cell, so where the interface binds the mover it can have a higher one than the crystal and still carry more.", "known_errors": "In random cases without a gap, a second search, twice as hard and on another potential, changed the easiest direction's value by 0.03 eV on average (2% of the mean value), and by over 0.1 eV in 4 of 32, and the other direction's by 0.02 eV on average (1% of the mean value), and by over 0.1 eV in 3 of 32. In tests, mostly of metals' grain boundaries, a new search in a cell of about twice the area changed the easiest direction's value by 0.15 eV on average (8% of the mean value), and by over 0.1 eV in 7 of 12, and the other direction's by 0.13 eV on average (6% of the mean value), and by over 0.1 eV in 3 of 11. One ordered boundary or interface at 0 K isn't a real one, which is more disordered and has many routes. ", "lab_check": "This sort missed its lab check, of activation energies along wires' interfaces. Differences between liners or caps were off by 0.39 eV, or 128% of their measured size. Real liners and caps are often amorphous, and ours are crystals.", "clean_interface": {"method": "r²SCAN", "surface_cells_of_wire_and_partner": [6, 10], "angle_between_their_shortest_lattice_vectors_deg": 24.7, "wire_strain_percent": 0, "partner_principal_strains_percent": [1.6, -0.5], "wire_thickness_A": 13.0, "partner_thickness_A": 11.1, "wire_atoms_in_a_full_layer": 24, "wire_atoms_added_at_the_interface": 0, "wires_outer_layers": [{"atoms": 24, "spacing_from_the_partners_first_layer_A": 2.37}], "pairs_across_the_interface": {"Al-N": {"shortest_A": 3.94}, "Al-Ta": {"shortest_A": 2.65, "within_3.49_A": {"pairs_per_nm2": 17.2, "mean_A": 2.93}}, "Ru-N": {"shortest_A": 3.7}, "Ru-Ta": {"shortest_A": 2.45, "within_3.79_A": {"pairs_per_nm2": 31.8, "mean_A": 3.04}}}, "work_of_separation_J_m2": 5.07, "work_of_parting_one_layer_within_the_wire_J_m2": 4.23, "found_by": "learned potentials' searches over translations and the number of the wire's formula units, with the lowest forms relaxed in r²SCAN. The orientation and termination were chosen, and the interface was kept sharp."}, "in_the_perfect_crystal": [{"defect": "Cu in place of Ru, with one Ru vacancy", "searched": {"PET-MAD": {"starts": 20, "forms": 6, "paths": 9}, "r²SCAN": {"forms": 6, "paths": 5}}, "forms": [{"form": "A", "Cu": {"neighbours_A": {"Al": [2.61, 2.61, 2.61, 2.61, 2.68, 2.68, 2.68, 2.68], "Ru": [2.89, 2.9, 2.9, 2.9, 2.9]}, "next_atom_beyond_those_A": 4.17, "Voronoi_volume_A3": 14.0, "from_the_nearest_Ru_site_A": 0.07, "Bader_charge_e": -0.76}, "emptiest_Ru_site_before_it_was_emptied": {"neighbours_A": {"Al": [2.58, 2.58, 2.58, 2.58, 2.58, 2.58, 2.58, 2.58], "Ru": [2.98, 2.98, 2.98, 2.98, 2.98, 2.98]}, "next_atom_beyond_those_A": 4.22, "Voronoi_volume_A3": 13.3}, "nearest_atom_to_that_site_now_A": 2.6, "Cu_to_that_A": 3.05, "over_the_lowest_form_eV": {"r²SCAN": 0.0}}, {"form": "B", "Cu": {"neighbours_A": {"Al": [2.64, 2.64, 2.64, 2.64, 2.64, 2.64, 2.64, 2.64], "Ru": [2.93, 2.93, 2.93, 2.93, 2.93, 2.93]}, "next_atom_beyond_those_A": 4.22, "Voronoi_volume_A3": 13.7, "from_the_nearest_Ru_site_A": 0.0, "Bader_charge_e": -0.67}, "emptiest_Ru_site_before_it_was_emptied": {"neighbours_A": {"Al": [2.58, 2.58, 2.58, 2.58, 2.58, 2.58, 2.58, 2.58], "Ru": [2.98, 2.98, 2.98, 2.98, 2.98, 2.98]}, "next_atom_beyond_those_A": 4.22, "Voronoi_volume_A3": 13.3}, "nearest_atom_to_that_site_now_A": 2.58, "Cu_to_that_A": 5.97, "over_the_lowest_form_eV": {"r²SCAN": 0.04}}, {"form": "C", "Cu": {"neighbours_A": {"Al": [2.64, 2.64, 2.64, 2.64, 2.64, 2.64, 2.64, 2.64], "Ru": [2.92, 2.93, 2.93, 2.93, 2.93, 2.93]}, "next_atom_beyond_those_A": 4.22, "Voronoi_volume_A3": 13.7, "from_the_nearest_Ru_site_A": 0.0, "Bader_charge_e": -0.71}, "emptiest_Ru_site_before_it_was_emptied": {"neighbours_A": {"Al": [2.58, 2.58, 2.58, 2.58, 2.58, 2.58, 2.58, 2.58], "Ru": [2.98, 2.98, 2.98, 2.98, 2.98, 2.98]}, "next_atom_beyond_those_A": 4.22, "Voronoi_volume_A3": 13.3}, "nearest_atom_to_that_site_now_A": 2.61, "Cu_to_that_A": 7.31, "over_the_lowest_form_eV": {"r²SCAN": 0.07}}, {"form": "D", "Cu": {"neighbours_A": {"Al": [2.63, 2.63, 2.64, 2.64, 2.64, 2.64, 2.65, 2.65], "Ru": [2.91, 2.91, 2.93, 2.93, 2.94, 2.94]}, "next_atom_beyond_those_A": 4.21, "Voronoi_volume_A3": 13.7, "from_the_nearest_Ru_site_A": 0.01, "Bader_charge_e": -0.7}, "emptiest_Ru_site_before_it_was_emptied": {"neighbours_A": {"Al": [2.58, 2.58, 2.58, 2.58, 2.58, 2.58, 2.58, 2.58], "Ru": [2.98, 2.98, 2.98, 2.98, 2.98, 2.98]}, "next_atom_beyond_those_A": 4.22, "Voronoi_volume_A3": 13.3}, "nearest_atom_to_that_site_now_A": 2.58, "Cu_to_that_A": 4.21, "over_the_lowest_form_eV": {"r²SCAN": 0.08}}], "main_hops": [{"hop": 1, "between_forms": ["A", "A"], "atoms_that_move_A": [["Cu", 3.12]], "Cu_at_the_top": {"neighbours_A": {"Al": [2.37, 2.37, 2.37, 2.37]}, "next_atom_beyond_those_A": 3.28, "Voronoi_volume_A3": 17.9, "Bader_charge_e": -0.85}, "top_over_its_two_ends_eV": {"r²SCAN": [1.79, 1.79]}, "top_over_the_lowest_form_eV": {"r²SCAN": 1.79}}, {"hop": 2, "between_forms": ["one that isn't listed", "D"], "atoms_that_move_A": [["Ru", 2.98]], "Ru_at_the_top": {"neighbours_A": {"Al": [2.38, 2.38, 2.38, 2.38]}, "next_atom_beyond_those_A": 3.29, "Voronoi_volume_A3": 17.6, "Bader_charge_e": -1.58}, "top_over_the_lowest_form_eV": {"r²SCAN": 2.25}}, {"hop": 3, "between_forms": ["A", "D"], "atoms_that_move_A": [["Ru", 2.94]], "Ru_at_the_top": {"neighbours_A": {"Al": [2.37, 2.37, 2.39, 2.39]}, "next_atom_beyond_those_A": 3.24, "Voronoi_volume_A3": 17.7, "Bader_charge_e": -1.61}, "top_over_its_two_ends_eV": {"r²SCAN": [2.27, 2.19]}, "top_over_the_lowest_form_eV": {"r²SCAN": 2.27}}], "lowest_route_in_any_direction": {"hops_in_a_repeat": 7, "repeat_A": 2.98, "highest_hop": 3, "migration_barrier_eV": {"r²SCAN": 2.27, "PBEsol": 2.35, "RPBE": 2.11}}}], "at_the_interface": [{"defect": "Cu in place of Ru, with one Ru vacancy", "searched": {"PET-MAD": {"starts": 208, "forms": 184, "paths": 588}, "r²SCAN": {"forms": 27, "paths": 15, "further_tops_looked_at": 8}}, "forms": [{"form": "A", "Cu": {"height_A": -3.36, "neighbours_A": {"Al": [2.59, 2.6, 2.62, 2.62, 2.63, 2.66, 2.68, 2.68], "Ru": [2.84, 2.86, 2.89, 2.94, 3.09]}, "next_atom_beyond_those_A": 4.14, "Voronoi_volume_A3": 13.9, "from_the_nearest_Ru_site_A": 0.09, "Bader_charge_e": -0.83}, "emptiest_Ru_site_before_it_was_emptied": {"height_A": -1.1, "neighbours_A": {"Ta": [2.45], "Al": [2.55, 2.57, 2.61, 2.63, 2.65, 2.76], "Ru": [2.83, 2.98]}, "next_atom_beyond_those_A": 3.13, "Voronoi_volume_A3": 14.7}, "nearest_atom_to_that_site_now_A": 2.32, "Cu_to_that_A": 3.04, "over_the_lowest_form_eV": {"r²SCAN": 0.0}}, {"form": "B", "Cu": {"height_A": -3.32, "neighbours_A": {"Al": [2.6, 2.61, 2.63, 2.64, 2.65, 2.66, 2.67, 2.73], "Ru": [2.86, 2.89, 2.9, 2.9, 3.02, 3.11]}, "next_atom_beyond_those_A": 4.16, "Voronoi_volume_A3": 13.9, "from_the_nearest_Ru_site_A": 0.04, "Bader_charge_e": -0.67}, "emptiest_Ru_site_before_it_was_emptied": {"height_A": -3.38, "neighbours_A": {"Al": [2.42, 2.56, 2.57, 2.58, 2.58, 2.58, 2.59, 2.6], "Ru": [2.87, 2.95, 2.96, 3.03, 3.14, 3.19]}, "next_atom_beyond_those_A": 4.15, "Voronoi_volume_A3": 13.1}, "nearest_atom_to_that_site_now_A": 2.23, "Cu_to_that_A": 5.99, "over_the_lowest_form_eV": {"r²SCAN": 0.07}}, {"form": "C", "Cu": {"height_A": -3.35, "neighbours_A": {"Al": [2.62, 2.63, 2.64, 2.64, 2.64, 2.65, 2.67, 2.74], "Ru": [2.85, 2.86, 2.88, 2.9, 2.99]}, "next_atom_beyond_those_A": 4.14, "Voronoi_volume_A3": 14.1, "from_the_nearest_Ru_site_A": 0.08}, "emptiest_Ru_site_before_it_was_emptied": {"height_A": -0.97, "neighbours_A": {"Al": [2.51, 2.56, 2.59, 2.61, 2.7, 2.78], "Ta": [2.65, 2.66]}, "next_atom_beyond_those_A": 3.11, "Voronoi_volume_A3": 14.7}, "nearest_atom_to_that_site_now_A": 2.43, "Cu_to_that_A": 3.19, "over_the_lowest_form_eV": {"r²SCAN": 0.73}}, {"form": "D", "Cu": {"height_A": -1.08, "neighbours_A": {"Al": [2.55, 2.55, 2.59, 2.64, 2.66, 2.78], "Ta": [2.7, 2.76], "Ru": [2.89, 3.15]}, "next_atom_beyond_those_A": 3.34, "Voronoi_volume_A3": 15.1, "from_the_nearest_Ru_site_A": 0.14, "Bader_charge_e": -1.1}, "emptiest_Ru_site_before_it_was_emptied": {"height_A": -3.29, "neighbours_A": {"Al": [2.52, 2.56, 2.58, 2.59, 2.6, 2.61, 2.61, 2.62], "Ru": [2.96, 2.96, 2.98, 2.99, 3.04, 3.11]}, "next_atom_beyond_those_A": 4.18, "Voronoi_volume_A3": 13.4}, "nearest_atom_to_that_site_now_A": 2.51, "Cu_to_that_A": 3.09, "over_the_lowest_form_eV": {"r²SCAN": 0.86}}, {"form": "E", "Cu": {"height_A": -1.07, "neighbours_A": {"Al": [2.5, 2.59, 2.6, 2.61, 2.68, 2.75], "Ta": [2.72, 2.73], "Ru": [2.9, 3.15]}, "next_atom_beyond_those_A": 3.32, "Voronoi_volume_A3": 15.0, "from_the_nearest_Ru_site_A": 0.11, "Bader_charge_e": -1.15}, "emptiest_Ru_site_before_it_was_emptied": {"height_A": -3.27, "neighbours_A": {"Al": [2.52, 2.57, 2.57, 2.59, 2.59, 2.59, 2.62, 2.64], "Ru": [2.96, 2.98, 2.98, 3.01, 3.04, 3.12]}, "next_atom_beyond_those_A": 4.17, "Voronoi_volume_A3": 13.4}, "nearest_atom_to_that_site_now_A": 2.47, "Cu_to_that_A": 3.07, "over_the_lowest_form_eV": {"r²SCAN": 0.93}}], "main_hops": [{"hop": 1, "between_forms": ["E", "C"], "atoms_that_move_A": [["Cu", 3.14]], "Cu_at_the_top": {"height_A": -2.16, "neighbours_A": {"Al": [2.36, 2.37, 2.37, 2.37]}, "next_atom_beyond_those_A": 3.09, "Voronoi_volume_A3": 17.9}, "top_over_its_two_ends_eV": {"r²SCAN": [1.79, 1.99]}, "top_over_the_lowest_form_eV": {"r²SCAN": 2.72}}, {"hop": 2, "between_forms": ["D", "E"], "atoms_that_move_A": [["Ru", 2.96], ["Ru", 2.94]], "Ru_at_the_top": {"height_A": -4.36, "neighbours_A": {"Al": [2.4, 2.4, 2.41, 2.42]}, "next_atom_beyond_those_A": 3.22, "Voronoi_volume_A3": 17.9, "Bader_charge_e": -1.52}, "top_over_its_two_ends_eV": {"r²SCAN": [1.99, 1.91]}, "top_over_the_lowest_form_eV": {"r²SCAN": 2.85}}, {"hop": 3, "between_forms": ["one that isn't listed", "one that isn't listed"], "atoms_that_move_A": [["Ru", 3.52]], "Ru_at_the_top": {"height_A": -1.03, "neighbours_A": {"Al": [2.31, 2.39, 2.51], "Ta": [2.47]}, "next_atom_beyond_those_A": 2.87, "Voronoi_volume_A3": 17.8, "Bader_charge_e": -1.94}, "top_over_the_lowest_form_eV": {"r²SCAN": 2.88}}], "lowest_route_along_[001]": {"hops_in_a_repeat": 8, "repeat_A": {"[001]": 2.98, "[1-10]": 4.22}, "highest_hop": 3, "migration_barrier_eV": {"r²SCAN": 2.88, "PBEsol": 2.9, "RPBE": 2.6}}, "lowest_route_along_[1-10]": {"hops_in_a_repeat": 8, "repeat_A": {"[001]": 2.98, "[1-10]": 4.22}, "highest_hop": 3, "migration_barrier_eV": {"r²SCAN": 2.88, "PBEsol": 2.9, "RPBE": 2.6}}}], "result": {"in the perfect crystal": {"migration_barrier_eV": {"r²SCAN": 2.27, "PBEsol": 2.35, "RPBE": 2.11}}, "along [001]": {"migration_barrier_eV": {"r²SCAN": 2.88, "PBEsol": 2.9, "RPBE": 2.6}}, "along [1-10]": {"migration_barrier_eV": {"r²SCAN": 2.88, "PBEsol": 2.9, "RPBE": 2.6}}, "segregation_energy_eV_negative_if_bound": {"r²SCAN": -0.02, "PBEsol": -0.12, "RPBE": 0.0}, "easiest_top_over_the_lowest_state_in_the_perfect_crystal_eV": {"r²SCAN": 2.86, "PBEsol": 2.78, "RPBE": 2.59}, "easiest_direction_less_the_perfect_crystal_eV": {"r²SCAN": 0.61, "PBEsol": 0.55, "RPBE": 0.49}, "agreement": "The methods agree on the sign. In r²SCAN, PBEsol and RPBE the migration barrier is higher along the interface. They span 0.12 eV, or 20% of the largest.", "with_the_segregation_energy_counted": {"about": "That difference plus the segregation energy is the change in the activation energy of the flux that this defect carries, while it's dilute and in equilibrium with the perfect crystal. A strongly bound one soon fills its sites, and then gains less. Another defect may carry more.", "easiest_direction_less_the_perfect_crystal_eV": {"r²SCAN": 0.59, "PBEsol": 0.43, "RPBE": 0.48}, "agreement": "The methods agree on the sign. In r²SCAN, PBEsol and RPBE that flux has a higher activation energy along the interface. They span 0.16 eV, or 27% of the largest."}, "log10_rates": {"about": "The common logarithm of (kT/h) exp(−E/kT), per second, with that migration barrier as E. The prefactor is assumed, and entropies and correlation are left out, so it may be off by a few powers of ten. It's for a defect that is already there.", "at_100_C": {"easiest direction": {"r²SCAN": -26.0, "PBEsol": -26.3, "RPBE": -22.2, "spread": 4.1}, "perfect crystal": {"r²SCAN": -17.8, "PBEsol": -18.8, "RPBE": -15.6, "spread": 3.2}}, "at_400_C": {"easiest direction": {"r²SCAN": -8.4, "PBEsol": -8.6, "RPBE": -6.3, "spread": 2.3}, "perfect crystal": {"r²SCAN": -3.8, "PBEsol": -4.4, "RPBE": -2.7, "spread": 1.7}}}}, "structures": {"of": "Cu in place of Ru, with one Ru vacancy, at the interface, relaxed in r²SCAN", "cell_A": [[5.9655, 8.4365, 0.0], [-11.931, 8.4365, 0.0], [0.6049, -0.4314, 24.0188]], "interface_at_z_A": 12.01, "symbols": "Al Al Al Al Al Al N N N N N N N N N N Ta Ta Ta Ta Ta Ta Ta Ta Ta Ta Al Al Al Al Al Al N N N N N N N N N N Ta Ta Ta Ta Ta Ta Ta Ta Ta Ta Ru Ru Ru Ru Ru Ru Ru Ru Ru Ru Ru Ru Al Al Al Al Al Al Al Al Al Al Al Al Al Al Al Al Al Al Al Al Al Al Al Al Al Al Al Al Al Al Ta Ta Ta Ta Ta Ta Ta Ta Ta Ta N N N N N N N N N N Ta Ta Ta Ta Ta Ta Ta Ta Ta Ta N N N N N N N N N N Ta Ta Ta Ta Ta Ta Ta Ta Ta Ta Al Al Al Al Al Al Al Al Al Al Al Al Al Al Al Al Al Al Al Al Al Al Al Al Al Al Al Al Al Al Ta Ta Ta Ta Ta Ta Ta Ta Ta Ta N N N N N N N N N N Ta Ta Ta Ta Ta Ta Ta Ta Ta Ta N N N N N N N N N N Ta Ta Ta Ta Ta Ta Ta Ta Ta Ta Ru Ru Ru Ru Ru Ru Ru Ru Ru Ru Ru Ru Ru Ru Ru Ru Ru Ru Ru Ru Ru Ru Ru Ru Ru Ru Ru Ru Ru Ru Ru Ru Ru Ru Ru Ru Ru Ru Ru Ru Ru Ru Ru Ru Ru Ru Ru Ru Ru Ru Ru Ru Ru Ru Ru Ru Ru Ru Cu", "lowest_form_A": [[-7.83, 10.12, 0.5], [-4.74, 5.96, 0.29], [-7.87, 5.76, 0.23], [-1.65, 6.1, 0.28], [1.2, 1.73, 0.28], [-1.74, 1.77, 0.51], [2.99, 4.18, 20.41], [0.58, 5.85, 20.42], [-1.83, 7.57, 20.38], [-7.12, 5.09, 20.33], [-9.5, 6.76, 20.38], [0.29, 2.91, 20.41], [-2.12, 4.57, 20.39], [-4.45, 6.33, 20.36], [-6.8, 8.03, 20.37], [-9.22, 9.69, 20.4], [2.0, 2.8, 21.87], [-0.46, 4.38, 21.86], [-2.8, 6.12, 21.86], [-5.07, 7.92, 21.83], [-7.5, 9.58, 21.88], [-0.7, 1.5, 21.91], [-3.19, 3.16, 21.86], [-5.48, 4.96, 21.84], [-7.74, 6.66, 21.81], [-10.17, 8.26, 21.85], [-4.85, 14.34, 0.5], [-1.76, 10.18, 0.29], [-4.89, 9.98, 0.23], [1.33, 10.32, 0.28], [4.18, 5.95, 0.28], [1.24, 5.99, 0.51], [5.98, 8.4, 20.41], [3.56, 10.07, 20.42], [1.15, 11.79, 20.38], [-4.14, 9.3, 20.33], [-6.51, 10.98, 20.38], [3.27, 7.13, 20.41], [0.86, 8.79, 20.39], [-1.47, 10.55, 20.36], [-3.82, 12.25, 20.37], [-6.24, 13.91, 20.4], [4.99, 7.02, 21.87], [2.52, 8.59, 21.86], [0.18, 10.34, 21.86], [-2.09, 12.14, 21.83], [-4.52, 13.8, 21.88], [2.28, 5.71, 21.91], [-0.21, 7.38, 21.86], [-2.5, 9.18, 21.84], [-4.76, 10.88, 21.81], [-7.19, 12.48, 21.85], [-9.37, 7.98, 0.03], [-2.6, 7.62, 24.01], [-6.54, 7.94, 0.08], [-3.02, 3.96, 0.14], [2.67, 3.87, 0.05], [-0.2, 3.88, 0.05], [-6.39, 12.2, 0.03], [0.38, 11.84, 24.01], [-3.55, 12.16, 0.08], [-0.04, 8.18, 0.14], [5.66, 8.09, 0.05], [2.78, 8.1, 0.05], [-10.77, 8.01, 2.34], [-4.79, 8.02, 2.28], [-7.83, 8.02, 2.36], [-4.76, 3.87, 2.28], [1.19, 3.87, 2.35], [-1.73, 3.85, 2.39], [1.16, 1.72, 4.55], [-7.78, 5.92, 4.46], [-7.79, 10.13, 4.47], [-4.8, 5.94, 4.44], [-1.8, 1.73, 4.52], [-1.81, 5.94, 4.51], [1.19, 3.83, 6.51], [-7.81, 8.02, 6.52], [-10.76, 8.04, 6.56], [-4.82, 8.02, 6.54], [-1.87, 3.83, 6.54], [-4.8, 3.82, 6.56], [-1.85, 1.7, 8.74], [-7.83, 10.15, 8.71], [1.17, 1.65, 8.72], [-7.81, 5.88, 8.68], [-1.87, 5.95, 8.74], [-4.87, 5.9, 8.65], [-1.8, 3.82, 10.8], [-10.87, 8.08, 10.6], [1.22, 3.89, 10.84], [-7.81, 8.03, 10.76], [-4.91, 3.65, 10.78], [-4.9, 8.0, 10.52], [1.99, 2.76, 13.25], [-0.38, 4.46, 13.23], [-2.68, 6.23, 13.2], [-5.09, 7.9, 13.15], [-7.54, 9.56, 13.18], [-0.67, 1.52, 13.12], [-3.06, 3.26, 13.2], [-5.34, 4.97, 13.22], [-7.77, 6.58, 13.19], [-10.19, 8.25, 13.18], [3.0, 4.2, 14.68], [0.58, 5.89, 14.69], [-4.72, 3.39, 14.7], [-7.09, 5.08, 14.65], [-6.54, 10.95, 14.65], [0.3, 2.91, 14.68], [-2.05, 4.64, 14.68], [-4.4, 6.34, 14.66], [-6.82, 8.02, 14.64], [-9.23, 9.68, 14.67], [2.0, 2.79, 16.1], [-0.38, 4.47, 16.1], [-2.75, 6.19, 16.09], [-5.13, 7.88, 16.06], [-7.53, 9.55, 16.08], [-0.68, 1.52, 16.07], [-3.05, 3.22, 16.09], [-5.43, 4.93, 16.08], [-7.82, 6.61, 16.07], [-10.22, 8.27, 16.07], [3.0, 4.2, 17.54], [0.61, 5.88, 17.54], [-1.77, 7.58, 17.53], [-7.13, 5.06, 17.5], [-6.54, 10.96, 17.51], [0.3, 2.92, 17.54], [-2.07, 4.62, 17.53], [-4.45, 6.33, 17.51], [-6.83, 8.02, 17.51], [-9.22, 9.68, 17.53], [2.0, 2.79, 18.98], [-0.4, 4.46, 18.98], [-2.77, 6.16, 18.96], [-5.14, 7.88, 18.94], [-7.53, 9.56, 18.97], [-0.7, 1.51, 18.99], [-3.08, 3.2, 18.97], [-5.44, 4.92, 18.95], [-7.82, 6.62, 18.94], [-10.22, 8.29, 18.96], [-7.78, 12.23, 2.33], [-1.81, 12.23, 2.27], [-4.85, 12.24, 2.37], [-1.77, 8.09, 2.29], [4.18, 8.09, 2.36], [1.24, 8.07, 2.39], [4.15, 5.94, 4.54], [-4.8, 10.14, 4.46], [-4.8, 14.35, 4.47], [-1.81, 10.15, 4.44], [1.18, 5.94, 4.51], [1.16, 10.16, 4.5], [4.13, 8.05, 6.55], [-4.82, 12.24, 6.51], [-7.81, 12.25, 6.57], [-1.82, 12.24, 6.54], [1.15, 8.04, 6.6], [-1.82, 8.02, 6.56], [1.19, 6.0, 8.76], [-4.81, 14.36, 8.7], [4.16, 5.9, 8.66], [-4.84, 10.11, 8.67], [1.15, 10.12, 8.74], [-1.89, 10.12, 8.65], [1.19, 8.06, 10.74], [-7.83, 12.25, 10.56], [4.22, 8.16, 10.73], [-4.83, 12.26, 10.74], [-1.95, 7.87, 10.79], [-1.9, 12.22, 10.52], [4.97, 6.96, 13.19], [2.63, 8.68, 13.18], [0.32, 10.44, 13.2], [-2.1, 12.11, 13.15], [-4.56, 13.78, 13.17], [2.22, 5.72, 13.22], [-0.1, 7.49, 13.2], [-2.36, 9.19, 13.22], [-4.81, 10.8, 13.18], [-7.24, 12.49, 13.17], [5.99, 8.41, 14.63], [3.61, 10.1, 14.62], [-1.74, 7.62, 14.7], [-4.11, 9.3, 14.65], [-3.55, 15.16, 14.65], [3.28, 7.12, 14.67], [0.94, 8.85, 14.67], [-1.41, 10.56, 14.65], [-3.84, 12.23, 14.63], [-6.25, 13.9, 14.64], [4.99, 7.01, 16.08], [2.61, 8.69, 16.08], [0.24, 10.4, 16.09], [-2.15, 12.1, 16.05], [-4.55, 13.77, 16.07], [2.3, 5.74, 16.1], [-0.07, 7.44, 16.1], [-2.45, 9.15, 16.08], [-4.84, 10.83, 16.07], [-7.24, 12.5, 16.07], [5.98, 8.42, 17.53], [3.6, 10.09, 17.53], [1.22, 11.8, 17.53], [-4.15, 9.28, 17.5], [-3.56, 15.18, 17.51], [3.29, 7.14, 17.54], [0.92, 8.84, 17.53], [-1.46, 10.55, 17.51], [-3.84, 12.24, 17.51], [-6.24, 13.9, 17.52], [4.98, 7.0, 18.97], [2.59, 8.68, 18.98], [0.21, 10.38, 18.96], [-2.16, 12.1, 18.94], [-4.55, 13.78, 18.97], [2.29, 5.73, 19.0], [-0.1, 7.42, 18.98], [-2.46, 9.14, 18.95], [-4.84, 10.84, 18.94], [-7.24, 12.51, 18.97], [-9.32, 10.15, 2.39], [-6.3, 5.93, 2.28], [-6.28, 10.11, 2.34], [-3.26, 5.97, 2.32], [-0.26, 1.73, 2.41], [-0.3, 5.98, 2.38], [2.67, 3.82, 4.44], [-6.29, 8.02, 4.42], [-9.29, 8.03, 4.44], [-3.3, 8.04, 4.42], [-0.32, 3.84, 4.48], [-3.32, 3.84, 4.43], [-0.34, 1.76, 6.68], [-6.32, 10.13, 6.58], [-9.28, 10.14, 6.6], [-6.31, 5.91, 6.56], [-0.33, 5.91, 6.65], [-3.32, 5.92, 6.59], [-9.28, 8.01, 8.68], [2.51, 3.81, 8.72], [-6.38, 8.03, 8.64], [-3.26, 3.81, 8.75], [-3.34, 8.01, 8.68], [-0.28, 5.89, 11.0], [-9.33, 10.12, 11.04], [-6.35, 10.18, 10.98], [-3.57, 5.83, 10.92], [-6.42, 5.85, 11.0], [-6.34, 14.38, 2.39], [-3.32, 10.14, 2.29], [-3.29, 14.33, 2.34], [-0.28, 10.18, 2.32], [2.72, 5.94, 2.41], [2.68, 10.2, 2.38], [5.64, 8.05, 4.47], [-3.3, 12.24, 4.42], [-6.31, 12.24, 4.45], [-0.32, 12.26, 4.42], [2.66, 8.06, 4.47], [-0.32, 8.05, 4.45], [2.64, 5.93, 6.62], [-3.32, 14.34, 6.57], [-6.28, 14.35, 6.58], [-3.32, 10.13, 6.56], [2.64, 10.16, 6.62], [-0.34, 10.14, 6.59], [2.67, 8.06, 8.71], [-6.3, 12.22, 8.65], [5.6, 8.02, 8.64], [-3.39, 12.24, 8.64], [-0.36, 8.03, 8.76], [-0.32, 12.21, 8.68], [2.7, 10.15, 11.01], [-6.24, 14.36, 10.96], [2.85, 6.01, 10.88], [-3.33, 14.4, 10.99], [-0.61, 10.05, 10.94], [-3.46, 10.08, 11.0], [-0.33, 3.87, 8.65]], "top_of_the_easiest_route_A": [[-7.83, 10.12, 0.5], [-4.74, 5.96, 0.29], [-7.87, 5.76, 0.23], [-1.65, 6.1, 0.28], [1.2, 1.73, 0.28], [-1.74, 1.77, 0.51], [2.99, 4.18, 20.41], [0.58, 5.85, 20.42], [-1.83, 7.57, 20.38], [-7.12, 5.09, 20.33], [-9.5, 6.76, 20.38], [0.29, 2.91, 20.41], [-2.12, 4.57, 20.39], [-4.45, 6.33, 20.36], [-6.8, 8.03, 20.37], [-9.22, 9.69, 20.4], [2.0, 2.8, 21.87], [-0.46, 4.38, 21.86], [-2.8, 6.12, 21.86], [-5.07, 7.92, 21.83], [-7.5, 9.58, 21.88], [-0.7, 1.5, 21.91], [-3.19, 3.16, 21.86], [-5.48, 4.96, 21.84], [-7.74, 6.66, 21.81], [-10.17, 8.26, 21.85], [-4.85, 14.34, 0.5], [-1.76, 10.18, 0.29], [-4.89, 9.98, 0.23], [1.33, 10.32, 0.28], [4.18, 5.95, 0.28], [1.24, 5.99, 0.51], [5.98, 8.4, 20.41], [3.56, 10.07, 20.42], [1.15, 11.79, 20.38], [-4.14, 9.3, 20.33], [-6.51, 10.98, 20.38], [3.27, 7.13, 20.41], [0.86, 8.79, 20.39], [-1.47, 10.55, 20.36], [-3.82, 12.25, 20.37], [-6.24, 13.91, 20.4], [4.99, 7.02, 21.87], [2.52, 8.59, 21.86], [0.18, 10.34, 21.86], [-2.09, 12.14, 21.83], [-4.52, 13.8, 21.88], [2.28, 5.71, 21.91], [-0.21, 7.38, 21.86], [-2.5, 9.18, 21.84], [-4.76, 10.88, 21.81], [-7.19, 12.48, 21.85], [-9.37, 7.98, 0.03], [-2.6, 7.62, 24.01], [-6.54, 7.94, 0.08], [-3.02, 3.96, 0.14], [2.67, 3.87, 0.05], [-0.2, 3.88, 0.05], [-6.39, 12.2, 0.03], [0.38, 11.84, 24.01], [-3.55, 12.16, 0.08], [-0.04, 8.18, 0.14], [5.66, 8.09, 0.05], [2.78, 8.1, 0.05], [-10.73, 8.02, 2.35], [-4.76, 8.02, 2.27], [-7.79, 8.03, 2.37], [-4.73, 3.88, 2.28], [1.23, 3.88, 2.35], [-1.69, 3.86, 2.38], [1.24, 1.73, 4.54], [-7.7, 5.93, 4.46], [-7.7, 10.14, 4.47], [-4.74, 5.95, 4.4], [-1.74, 1.74, 4.51], [-1.74, 5.96, 4.48], [1.31, 3.83, 6.5], [-7.66, 8.04, 6.52], [-10.66, 8.07, 6.57], [-4.72, 8.06, 6.54], [-1.77, 3.85, 6.51], [-4.7, 3.82, 6.56], [-1.74, 1.68, 8.72], [-7.66, 10.18, 8.7], [1.37, 1.66, 8.64], [-7.65, 5.9, 8.68], [-1.74, 5.96, 8.48], [-4.67, 5.93, 8.69], [-1.66, 3.47, 10.79], [-10.58, 8.05, 10.53], [1.35, 4.08, 10.84], [-7.63, 8.09, 10.78], [-4.66, 3.79, 10.79], [-4.63, 7.96, 10.6], [1.91, 2.71, 13.21], [-0.44, 4.51, 13.17], [-2.86, 6.24, 13.16], [-5.25, 7.93, 13.2], [-7.56, 9.57, 13.2], [-0.8, 1.48, 13.18], [-3.12, 3.27, 13.22], [-5.48, 4.95, 13.24], [-7.83, 6.6, 13.21], [-10.27, 8.27, 13.16], [2.95, 4.17, 14.66], [0.53, 5.86, 14.67], [-4.76, 3.37, 14.71], [-7.16, 5.07, 14.68], [-6.57, 10.95, 14.65], [0.23, 2.9, 14.64], [-2.11, 4.65, 14.64], [-4.51, 6.34, 14.68], [-6.89, 8.02, 14.68], [-9.28, 9.68, 14.66], [1.96, 2.78, 16.08], [-0.43, 4.47, 16.08], [-2.8, 6.18, 16.08], [-5.18, 7.88, 16.07], [-7.57, 9.56, 16.09], [-0.73, 1.51, 16.08], [-3.1, 3.22, 16.1], [-5.47, 4.92, 16.1], [-7.87, 6.61, 16.08], [-10.27, 8.28, 16.07], [2.97, 4.19, 17.53], [0.58, 5.87, 17.53], [-1.8, 7.57, 17.52], [-7.16, 5.06, 17.52], [-6.57, 10.96, 17.52], [0.27, 2.92, 17.53], [-2.1, 4.61, 17.52], [-4.47, 6.32, 17.52], [-6.86, 8.02, 17.52], [-9.26, 9.68, 17.53], [1.98, 2.78, 18.98], [-0.42, 4.46, 18.98], [-2.79, 6.16, 18.96], [-5.15, 7.88, 18.95], [-7.54, 9.56, 18.97], [-0.71, 1.51, 18.99], [-3.1, 3.19, 18.97], [-5.46, 4.92, 18.96], [-7.84, 6.62, 18.95], [-10.24, 8.29, 18.97], [-7.74, 12.24, 2.33], [-1.77, 12.24, 2.28], [-4.81, 12.25, 2.37], [-1.73, 8.1, 2.29], [4.22, 8.1, 2.36], [1.29, 8.08, 2.39], [4.22, 5.96, 4.53], [-4.73, 10.16, 4.46], [-4.72, 14.37, 4.47], [-1.74, 10.16, 4.44], [1.27, 5.96, 4.48], [1.24, 10.17, 4.51], [4.24, 8.07, 6.59], [-4.7, 12.27, 6.52], [-7.7, 12.29, 6.58], [-1.71, 12.27, 6.56], [1.26, 8.07, 6.6], [-1.72, 8.04, 6.51], [1.31, 6.02, 8.7], [-4.68, 14.41, 8.69], [4.3, 5.95, 8.65], [-4.71, 10.13, 8.69], [1.27, 10.14, 8.74], [-1.76, 10.19, 8.66], [1.23, 8.02, 10.74], [-7.66, 12.3, 10.53], [4.38, 8.21, 10.78], [-4.68, 12.3, 10.76], [-1.77, 8.14, 10.74], [-1.74, 12.26, 10.55], [4.91, 6.92, 13.22], [2.55, 8.63, 13.19], [0.28, 10.43, 13.21], [-2.19, 12.1, 13.17], [-4.56, 13.79, 13.2], [2.19, 5.7, 13.22], [-0.16, 7.42, 13.16], [-2.43, 9.19, 13.21], [-4.83, 10.83, 13.19], [-7.27, 12.48, 13.16], [5.92, 8.4, 14.65], [3.52, 10.09, 14.66], [-1.81, 7.58, 14.66], [-4.17, 9.3, 14.65], [-3.59, 15.16, 14.66], [3.23, 7.1, 14.68], [0.88, 8.83, 14.66], [-1.47, 10.54, 14.66], [-3.88, 12.24, 14.66], [-6.29, 13.89, 14.66], [4.95, 7.0, 16.09], [2.56, 8.68, 16.09], [0.2, 10.39, 16.09], [-2.19, 12.09, 16.07], [-4.58, 13.77, 16.08], [2.25, 5.72, 16.1], [-0.12, 7.43, 16.07], [-2.49, 9.13, 16.08], [-4.88, 10.83, 16.08], [-7.28, 12.49, 16.07], [5.95, 8.41, 17.53], [3.56, 10.09, 17.53], [1.19, 11.79, 17.53], [-4.17, 9.28, 17.51], [-3.59, 15.18, 17.52], [3.26, 7.13, 17.54], [0.88, 8.82, 17.53], [-1.49, 10.54, 17.51], [-3.87, 12.24, 17.51], [-6.27, 13.9, 17.53], [4.96, 7.0, 18.98], [2.57, 8.68, 18.98], [0.2, 10.38, 18.96], [-2.17, 12.1, 18.95], [-4.56, 13.78, 18.97], [2.27, 5.73, 18.99], [-0.12, 7.41, 18.97], [-2.48, 9.13, 18.95], [-4.86, 10.83, 18.94], [-7.26, 12.5, 18.97], [-9.29, 10.16, 2.4], [-6.27, 5.94, 2.28], [-6.24, 10.12, 2.34], [-3.22, 5.97, 2.31], [-0.22, 1.73, 2.41], [-0.27, 5.99, 2.38], [2.76, 3.83, 4.44], [-6.21, 8.04, 4.42], [-9.21, 8.04, 4.45], [-3.24, 8.06, 4.41], [-0.24, 3.85, 4.47], [-3.25, 3.85, 4.43], [-0.24, 1.77, 6.64], [-6.2, 10.16, 6.58], [-9.15, 10.17, 6.59], [-6.18, 5.93, 6.57], [-0.19, 5.91, 6.59], [-3.26, 5.94, 6.53], [-9.08, 8.03, 8.65], [2.64, 3.88, 8.72], [-6.18, 8.03, 8.69], [-3.09, 3.86, 8.77], [-3.17, 8.04, 8.66], [-1.81, 5.76, 10.98], [-9.1, 10.2, 11.0], [0.08, 1.83, 10.88], [-6.2, 10.22, 10.99], [-6.22, 5.92, 11.01], [-6.3, 14.38, 2.4], [-3.28, 10.16, 2.29], [-3.26, 14.34, 2.34], [-0.24, 10.19, 2.32], [2.76, 5.95, 2.4], [2.71, 10.21, 2.39], [5.72, 8.06, 4.47], [-3.22, 12.26, 4.43], [-6.24, 12.26, 4.45], [-0.25, 12.27, 4.42], [2.74, 8.08, 4.48], [-0.24, 8.06, 4.45], [2.75, 5.96, 6.6], [-3.21, 14.38, 6.57], [-6.18, 14.39, 6.58], [-3.22, 10.16, 6.56], [2.75, 10.18, 6.63], [-0.24, 10.15, 6.6], [2.77, 8.05, 8.76], [-6.16, 12.28, 8.65], [5.75, 8.08, 8.69], [-3.25, 12.28, 8.65], [-0.26, 8.02, 8.72], [-0.15, 12.27, 8.72], [2.74, 10.1, 11.02], [-6.1, 14.42, 11.0], [3.03, 6.06, 10.94], [-3.18, 14.41, 10.99], [-0.39, 10.13, 10.88], [-3.32, 10.13, 10.97], [-0.19, 3.82, 8.66]]}, "run_times": ["search for forms and paths on the learned potential PET-MAD, 2 runs (283 atoms): 47 to 8,087 s each on 16 vCPUs (AMD EPYC 9755).", "r²SCAN relaxations of forms, paths and saddles in the DFT code, 21 runs (283 atoms): 34 to 129 s each on one H100.", "force constants on the learned potential PET-MAD, from which DFT's optimiser starts, 16 runs (283 atoms): 116 to 579 s each on 8 vCPUs (AMD EPYC 9755).", "search for forms and paths on the learned potential PET-MAD, 14 runs (127 to 283 atoms): 3 to 259 s each on 8 vCPUs (AMD EPYC, AMD EPYC 9755, Intel Xeon).", "r²SCAN single point, with a search for lower electronic states, in the DFT code, 19 runs (127 to 432 atoms): 37 to 190 s each on one H100.", "PBEsol stresses of the perfect crystal, for its lattice, in the DFT code (2 atoms): 5 s on 16 vCPUs (AMD EPYC).", "PBEsol single point, with a search for lower electronic states, in the DFT code, 7 runs (127 to 283 atoms): 22 to 52 s each on one H100.", "RPBE stresses of the perfect crystal, for its lattice, in the DFT code (2 atoms): 5 s on 16 vCPUs (AMD EPYC).", "RPBE single point, with a search for lower electronic states, in the DFT code, 8 runs (127 to 284 atoms): 23 to 51 s each on one H100.", "PBEsol single point, with a search for lower electronic states, in the DFT code, 2 runs (128 to 284 atoms): 22 to 133 s each on one H200.", "r²SCAN relaxations of forms, paths and saddles in the DFT code, 10 runs (127 atoms): 195 to 922 s each on 8 vCPUs (AMD EPYC 9755).", "r²SCAN single point, with a search for lower electronic states, in the DFT code (128 atoms): 307 s on 16 vCPUs (AMD EPYC).", "RPBE single point, with a search for lower electronic states, in the DFT code (128 atoms): 21 s on one H200.", "r²SCAN relaxation (127 atoms): 112 s on 8 vCPUs (AMD EPYC).", "r²SCAN single point, with a search for lower electronic states, in the DFT code (128 atoms): 28 s on one H200.", "r²SCAN relaxation (431 atoms): 20 s on one H100."]}